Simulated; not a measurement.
{"formula": "Mg4Ni3Pd", "space_group": "R-3m", "property": "plasma frequency and Fermi velocity", "method": {"name": "r²SCAN", "program": "The DFT code and BoltzTraP2 26.3.1", "known_error": "In our tests on 28 metals, its plasma frequencies missed the measured ones by 13% in the median and were mostly too high, most of all in the magnets Fe and FeSn, at 1.7 and 2.6 times the measured."}, "notes": ["BoltzTraP2 interpolated the bands from 3818 irreducible k-points. The sums over the Fermi surface are at 300 K, without spin–orbit coupling. The plasma frequency is Drude's, unscreened. All electrons are taken to have one mean free path λ, which isn't calculated. Correlations that make electrons heavier are left out.", "These are the figures of the magnetic order that is given, and can change much with that order."], "caution": "The crystal's structure or ground state is in some doubt; see the notes after the results.", "structure": {"cell": {"a": 4.319, "c": 21.179}, "sites": [["Mg", "6c", 0, 0, 0.1231], ["Mg", "6c", 0, 0, 0.3734], ["Ni", "3a", 0, 0, 0], ["Ni", "6c", 0, 0, 0.2507], ["Pd", "3b", 0, 0, 0.5]], "relaxed_in": "r²SCAN", "starting_structure": "a calculated one from the Alexandria database"}, "values": {"plasma_frequency_eV": 6.12, "rms_fermi_velocity_1e5_m_per_s": 8.24, "resistivity_times_mean_free_path_1e-16_ohm_m2": 11.3, "lowest_plasma_frequency_eV": 6.02, "highest_plasma_frequency_eV": 6.16, "resistivity_times_mean_free_path_along_best_axis_1e-16_ohm_m2": 11.1, "resistivity_times_mean_free_path_along_worst_axis_1e-16_ohm_m2": 11.6, "spin_polarisation_of_current_percent": 46}, "ground_state": {"method": "r²SCAN", "program": "dft", "energy_above_hull_meV_per_atom": 64, "magnetic_order": "ferromagnetic"}, "notes_on_the_results": {"notes": ["The plasma frequency is 6.16 eV in the ab plane and 6.02 along c, with a root mean square of 6.12.", "The resistivity times λ is 11.1 × 10⁻¹⁶ Ω m² in the ab plane and 11.6 along c, with a harmonic mean of 11.3.", "The mean plasma frequency is 5.23 eV for the majority spin and 3.18 eV for the minority spin, which add in squares. In these sums the two spins have 0.20 and 0.10 states per eV and atom, with root-mean-square velocities of 8.58 and 7.50 × 10⁵ m/s. With one relaxation time, the current's spin polarisation is 46%, in favour of the majority spin.", "The remaining notes are on the crystal's structure and ground state.", "DFT often gives a metal weak moments that the real one lacks, so this one's may not be real."]}, "run_times": {"this_property": ["r²SCAN single point with band energies, 15 runs (8 atoms, 864 k-points, spin-polarised): from 14 s (bands at 213 k-points) to 25 s (bands at 624 k-points) on 16 vCPUs (AMD EPYC), summing to 4.8 min.", "BoltzTraP2, band interpolation and Boltzmann transport, 4 runs (8 atoms, 11 bands): from 20 s (213 irreducible k-points) to 33 s (1,248 irreducible k-points) on 4 vCPUs (AMD EPYC), summing to 1.7 min.", "BoltzTraP2, band interpolation and Boltzmann transport (8 atoms, 11 bands, 3,818 irreducible k-points): 83 s on 32 vCPUs (AMD EPYC).", "Together these used 2.1 vCPU-hours."]}}